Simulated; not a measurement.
{"formula": "Ba3In2O6", "space_group": "I4/mmm", "property": "infrared spectrum", "method": {"name": "r²SCAN, from the harmonic vibrations at Γ and the Born charges", "program": "dft", "known_error": "In our tests of r²SCAN on 200 measured infrared and Raman lines of 41 crystals, half of the frequencies were within 1.6% and nine in ten within 7%, soft ones worst, but no intensity was compared with a measurement."}, "notes": ["By symmetry, the optical modes are 4A1g + B1g + 5Eg, seen in Raman spectra alone; 4A2u + 5Eu, seen in infrared spectra alone; and B2u, seen in neither.", "The lines are at their harmonic, transverse frequencies. Stability away from Γ wasn't calculated. Only some are described one by one, mostly the strongest. Intensities are areas, averaged over directions and for a mole of the formula as it's written. A relative one has the largest as 100, and is null where symmetry forbids the line. Brackets give the direction of the field that is absorbed. Only the main shares of the kinetic energy are given. A line with no motion named may still stretch bonds.", "The remaining notes are on the crystal's structure and ground state.", "The gap of an oxide of Zn, Cd, In or tetravalent Sn in r²SCAN is often half the real one."], "caution": "Some of these results are doubtful; see the notes after them.", "values": {"infrared_active_lines": 9, "strongest_line_cm-1": 239, "its_intensity_km_per_mol": 1964, "total_intensity_km_per_mol": 7281, "highest_polar_longitudinal_frequency_cm-1": 619, "lines": [{"frequency_cm-1": 60, "symmetry": "Eg", "relative_intensity": null, "raman_active": true, "kinetic_energy": "Ba 71%, In 25%"}, {"frequency_cm-1": 76, "symmetry": "Eu (⊥ c)", "relative_intensity": 12, "raman_active": false, "kinetic_energy": "Ba 91%"}, {"frequency_cm-1": 113, "symmetry": "Eu (⊥ c)", "relative_intensity": 40, "raman_active": false, "kinetic_energy": "Ba 42%, O 41%, In 18%"}, {"frequency_cm-1": 123, "symmetry": "A2u (∥ c)", "relative_intensity": 21, "raman_active": false, "kinetic_energy": "Ba 56%, In 23%, O 21%"}, {"frequency_cm-1": 149, "symmetry": "A2u (∥ c)", "relative_intensity": 5, "raman_active": false, "kinetic_energy": "Ba 82%"}, {"frequency_cm-1": 155, "symmetry": "Eu (⊥ c)", "relative_intensity": 17, "raman_active": false, "kinetic_energy": "O 59%, In 31%"}, {"frequency_cm-1": 239, "symmetry": "Eu (⊥ c)", "relative_intensity": 100, "raman_active": false, "kinetic_energy": "O 87%"}, {"frequency_cm-1": 273, "symmetry": "A2u (∥ c)", "relative_intensity": 55, "raman_active": false, "kinetic_energy": "O 68%, In 28%"}, {"frequency_cm-1": 533, "symmetry": "Eu (⊥ c)", "relative_intensity": 88, "raman_active": false, "kinetic_energy": "O 94%", "motion": "stretches In–O"}, {"frequency_cm-1": 567, "symmetry": "A2u (∥ c)", "relative_intensity": 33, "raman_active": false, "kinetic_energy": "O 95%", "motion": "stretches In–O"}], "all_absorbing_lines_cm-1": [76, 113, 123, 149, 155, 239, 273, 533, 567], "their_relative_intensities": [12, 40, 21, 5, 17, 100, 55, 88, 33]}, "structure": {"cell": {"a": 4.203, "c": 21.652}, "sites": [["Ba", "2a", 0, 0, 0], ["Ba", "4e", 0, 0, 0.1831], ["In", "4e", 0, 0, 0.3977], ["O", "4e", 0, 0, 0.3016], ["O", "8g", 0, 0.5, 0.084]], "relaxed_in": "r²SCAN", "starting_structure": "a measured one from the Crystallography Open Database"}, "ground_state": {"method": "r²SCAN", "program": "dft", "energy_above_hull_meV_per_atom": 0, "magnetic_order": "none"}, "notes_on_the_results": {"notes": ["The second strongest line, at 533 cm⁻¹, is 88% as strong as the strongest, so a small error could make them change places.", "The Born charges, as means over directions and each element's atoms, are 2.64 for Ba, 3.11 for In and −2.36 for O."]}, "run_times": {"this_property": ["r²SCAN DFPT Γ-point phonons, permittivity and Born charges with their ground state (11 atoms, 100 k-points, 240-point k-mesh for the field's response in a reduced basis): 2.9 min on 16 vCPUs (AMD EPYC)."]}}